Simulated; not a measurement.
{"molecule": "TiCl3(OAc)", "what": "The cross section and rate for the ionisation of (acetato)trichlorotitanium by electrons, with its polarisability, in the gas", "formula": "C2H3Cl3O2Ti", "ligands": {"OAc": "acetato"}, "about": "Each species is calculated as one molecule in vacuum, in its lowest form found. Molecules are chosen to fill series, and some have never been made.", "series": ["The ions of MCl3(OAc), in the gas", "The ions of TiCl3X, in the gas"], "method": {"structure": "The lowest form found of the neutral, a singlet, from starts that the learned potential OrbMol-v2 proposed. It was relaxed in ωB97X-D3(BJ), in PySCF.", "cross_section": "The binary-encounter-Bethe (BEB) model of Kim and Rudd (Phys. Rev. A 50, 3954), a formula with no fitted constant, on the binding and kinetic energies of Hartree–Fock orbitals from PySCF 2.15.1. Those are in def2-TZVP. The level with the largest share (86%) of the orbital that ωB97X-D3(BJ)'s ion lacks is moved to ωB97M-V's vertical ionisation energy, as is any that lies above that, and the others keep Hartree–Fock's energies, which are often too deep. The rates depend strongly on those levels, so they're rougher than the peak. It's the total over all the ions that a collision gives, but leaves out excitation followed by autoionisation. Orbitals of like energies are listed together. Atoms beyond Ne have that basis uncontracted, and SBKJC core potentials, after Huo and Kim (Chem. Phys. Lett. 319, 576). Ionisation from those cores is left out.", "on_G₀W₀'s_levels": "The same sum, on ωB97X-D3(BJ)'s orbitals in that basis, with their binding energies from PySCF's G₀W₀ (density-fitted, by analytic continuation), and with no level moved. Each estimates a band of the photoelectron spectrum, without spin–orbit coupling, though beyond about 20 eV a real band often breaks up into satellites. Levels that DFT puts deeper than 40 eV only keep DFT's energies, and are marked so. A level's make-up is Löwdin's, in the free atoms' orbitals.", "dipole_and_polarisability": "ωB97M-V without its VV10 term, in PySCF, with all electrons in x2c-TZVPPall and diffuse functions. The polarisability is the electronic part alone, from the dipole in small static fields."}, "checks_against_measurements": ["On 1 measured peak cross section of a transition metal's compound, BEB on Hartree–Fock's levels is off by 0.30 Å² (2.0%), but that is too few to judge. BEB on G₀W₀'s levels is off by 9.7%.", "The rates, and the cross sections away from the peak, aren't checked.", "On 23 measured first photoelectron bands of transition metals' compounds (mostly closed shells), G₀W₀ is off by a mean of 0.25 eV (2.6%) and at most 0.7 eV, which passes the limit of 5% that was set beforehand. Their deeper levels aren't checked.", "On 16 measured polarisabilities (of hydrides, halides, three metallocenes and OsO4), ωB97M-V is off by a mean of 0.31 Å³ (3.6%), which passes the limit of 6% that was set beforehand, as do its trends. It had no case like this one, so this counts as unchecked."], "vertical_ionisation_energy_eV": {"ωB97M-V": 11.16, "PBE0-D3(BJ)": 10.83, "r²SCAN-D4": 10.56, "B2GP-PLYP-D3(BJ)": 11.1, "CCSD(T)": 11.18}, "Hartree–Fock_orbitals_[binding_eV,kinetic_eV,electrons]": [[12.1, 24.6, 2, "moved to the ionisation energy"], [12.4, 25.8, 2], [12.8, 24.6, 2], [13.3, 33.1, 2], [13.4, 38.8, 2], [13.6, 25.5, 2], [14.1, 34.5, 4], [14.7, 37.1, 2], [14.8, 43.9, 2], [15.0, 57.6, 2], [15.3, 44.1, 2], [16.2, 33.5, 2], [16.6, 33.1, 2], [19.0, 40.1, 2], [19.8, 49.0, 2], [20.1, 55.7, 2], [22.3, 61.2, 2], [28.9, 38.4, 2], [29.3, 17.0, 4], [29.8, 15.6, 2], [37.5, 77.8, 2], [41.0, 67.8, 2], [55.1, 66.7, 6], [85.6, 37.8, 2], [309.1, 436.0, 4], [560.9, 794.4, 4]], "BEB_cross_section_Å²": {"12 eV": 0.097, "15 eV": 1.29, "20 eV": 5.11, "30 eV": 11.0, "50 eV": 16.2, "70 eV": 17.7, "100 eV": 17.6, "200 eV": 14.4, "500 eV": 8.62, "1000 eV": 5.27}, "its_peak": {"eV": 82, "Å²": 17.8}, "BEB_rate_coefficient_for_Maxwellian_electrons_m³_per_s": {"kT = 2 eV": {"value": 1.9e-16, "with_the_methods'_highest_and_lowest_ionisation_energies": [1.8e-16, 2.2e-16]}, "kT = 3 eV": {"value": 2.1e-15, "with_the_methods'_highest_and_lowest_ionisation_energies": [2.1e-15, 2.3e-15]}, "kT = 5 eV": {"value": 1.7e-14, "with_the_methods'_highest_and_lowest_ionisation_energies": [1.7e-14, 1.8e-14]}, "kT = 10 eV": {"value": 1.1e-13, "with_the_methods'_highest_and_lowest_ionisation_energies": [1.1e-13, 1.1e-13]}}, "on_G₀W₀'s_levels": {"G₀W₀_levels_[binding_eV,kinetic_eV,electrons,make-up]": [[11.3, 25.0, 2, "99% Cl 3p"], [11.4, 29.1, 2, "89% Cl 3p"], [11.9, 26.0, 2, "93% Cl 3p"], [12.1, 51.8, 4, "56% O 2p, 36% Cl 3p"], [12.4, 37.2, 2, "66% Cl 3p, 22% O 2p"], [12.7, 27.1, 2, "83% Cl 3p"], [12.9, 31.1, 2, "74% Cl 3p"], [13.1, 50.0, 2, "38% Cl 3p, 37% O 2p"], [13.3, 43.1, 4, "59% Cl 3p"], [13.7, 34.0, 2, "60% Cl 3p"], [15.0, 35.2, 2, "45% C 2p, 28% H 1s"], [15.5, 34.7, 2, "51% C 2p, 31% H 1s"], [17.2, 39.0, 2, "46% C 2p, 40% O 2p"], [17.5, 53.4, 4, "50% O 2p, 26% C 2p"], [19.5, 60.0, 2, "39% O 2p"], [24.7, 17.1, 4, "92% Cl 3s"], [25.1, 15.7, 2, "85% Cl 3s"], [25.3, 39.5, 2, "46% C 2s, 22% H 1s"], [31.3, 79.2, 2, "68% O 2s, 26% C 2p"], [34.6, 68.3, 2, "52% O 2s, 24% C 2s"], [47.1, 65.4, 6, "98% Ti 3p", "DFT's"], [72.4, 37.2, 2, "98% Ti 3s", "DFT's"], [282.7, 435.5, 4, "99% C 1s", "DFT's"], [524.3, 793.8, 4, "100% O 1s", "DFT's"]], "BEB_cross_section_Å²": {"12 eV": 0.138, "15 eV": 2.35, "20 eV": 6.97, "30 eV": 13.6, "50 eV": 19.3, "70 eV": 20.7, "100 eV": 20.4, "200 eV": 16.5, "500 eV": 9.79, "1000 eV": 5.96}, "its_peak": {"eV": 78, "Å²": 20.8}, "BEB_rate_coefficient_for_Maxwellian_electrons_m³_per_s": {"kT = 2 eV": 3e-16, "kT = 3 eV": 3.1e-15, "kT = 5 eV": 2.4e-14, "kT = 10 eV": 1.3e-13}, "agreement": "Its first level, at 11.31 eV, is 1% above ωB97M-V's vertical ionisation energy without its spin–orbit shift. Its peak is 17% above that on Hartree–Fock's levels, and its rate at kT = 3 eV is 49% above theirs."}, "in_ωB97M-V": {"dipole_moment_D": 4.2, "mean_polarisability_Å³": 16.3}, "atoms_in_ωB97X-D3(BJ)_Å": "Ti 0.000 0.000 0.000; Cl 0.127 -1.905 -1.025; Cl -1.451 1.094 -1.211; Cl 1.788 1.205 -0.223; O 0.682 -0.827 1.817; C -0.378 -0.423 2.357; C -0.713 -0.653 3.789; O -1.191 0.208 1.582; H 0.153 -1.038 4.323; H -1.068 0.278 4.232; H -1.531 -1.377 3.835", "run_times": ["ωB97X-D3(BJ) relaxations of a neutral species, with its vibrations, and its single points in four functionals and with spin–orbit coupling, and its ions at that structure, its Hartree–Fock orbitals and its dipole in small fields, in PySCF (11 atoms): 1,797 s on 8 vCPUs (Intel Xeon).", "ωB97X-D3(BJ) single points of a neutral and its cation, with the neutral's Hartree–Fock orbitals and G0W0 levels, in PySCF (11 atoms): 206 s on 8 vCPUs (Intel Xeon)."]}